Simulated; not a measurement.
{"fragment": "cyclo[CCCHCHCHCH]", "formula": "C6H4", "face": "Ir(211)", "about": "Part of a network of reactions for the thermal atomic layer deposition of Ir on itself. The slab was cut from the crystal at rev-vdW-DF2's lattice (a = 3.859 Å), and is 8.5 Å thick, with its lowest 50% of atoms held. It has (111) terraces three atoms wide, between (100) steps. In rev-vdW-DF2's tests of this slab with Cl, CO and an adatom, a finer k-mesh than the energies' moved an energy of adsorption by up to 0.008 eV (0.4%), a wider cell (where the site was the same) by 0.009 eV (0.5%), and more held layers by 0.02 eV (1.2%), where the percentages are of those energies' mean size.", "method": "Plane-wave PAW DFT. rev-vdW-DF2 made the structures and vibrations, from starts that learned potentials proposed, and r²SCAN+rVV10, optB88-vdW and RPBE are single points on those structures. optB88-vdW is close kin to rev-vdW-DF2, so their agreement shows little, and RPBE has no dispersion, so it binds large fragments too weakly. A star marks what is adsorbed. Each fragment is alone in its cell on a clean face, where a film that grows is crowded and rough. Energies are electronic, with no zero-point energy unless they say so. The slab is Ir72, with its lowest 36 atoms held, in a cell of 1.09 nm² by 27.5 Å, with a dipole correction. Its k-mesh is 2×2 shifted for structures and 3×3 shifted for energies, which are extrapolated from a Gaussian smearing of 0.2 eV. Each energy had a search for lower electronic states. rev-vdW-DF2's also tested for a magnet, and the other methods have spin only where it found one. Free molecules and solids were relaxed in rev-vdW-DF2 too, in cells and meshes of their own, and each method has one cutoff for them and the slab. Atoms count as bonded within 1.22 times the sum of their covalent radii plus 0.1 Å, and hollows of different stacking aren't told apart. Wavenumbers are with the slab held still, so by the reduced mass the stretch of a bond to one of its atoms is too low, by up to about half where that atom is much the lighter.", "search": "The learned potential PET-MAD relaxed 112 starts, which were made by docking it at random sites. It then tried 96 changes to the lowest. Another learned potential relaxed 144 more starts. DFT relaxed 5 of the proposed structures.", "known_errors": ["Against 9 binding energies of H, O and small molecules on Ru, Rh and Ir, derived from measurements, the mean absolute error was 0.33 eV (29% of the mean size) in rev-vdW-DF2, 0.49 (43%) in r²SCAN+rVV10, 0.33 (29%) in optB88-vdW and 0.29 (25%) in RPBE. In rev-vdW-DF2, all of them were too strong. RPBE's error is mostly that of NH₃ and two alkanes, which it binds too weakly or not at all. In rev-vdW-DF2, 7 differences between them of over 0.2 eV (0.61 on average) were 25% off, and 100% had the right sign. So rev-vdW-DF2 missed our pass mark (0.2 eV and 25%, with differences under 50% off and 85% right in sign). Trends between faces are barely tested. No measured case had a halogen, a precursor or a large ligand, or was on Mo or a compound.", "A random 75 early fragments were searched again, about three times as hard and from another seed. In rev-vdW-DF2 that found a state over 0.1 eV lower (3% of a mean formation energy) in 6 of them, by at most 0.8 eV. The larger ones among them had had about 50 to 65 starts on PET-MAD, where later ones have 112."], "first_starts_that_became_something_else_on_PET-MAD": {"cyclo[CCCHCCHCH]* + H*": 6, "cyclo[CCCCHCHCH]* + H*": 1}, "formation_energy_eV": {"reaction": "6 CH4(g) → cyclo[CCCHCHCHCH]* + 10 H2(g)", "rev-vdW-DF2": 5.37, "r²SCAN+rVV10": 5.93, "optB88-vdW": 5.51, "RPBE": 7.42, "range": "2.05 eV, 34% of their mean size (0.56 eV without RPBE)", "signs": "agree"}, "in_rev-vdW-DF2": {"bonded": "C to 2 Ir (×2); C to 1 Ir (×2)", "bonds_to_the_slab_Å": {"C1–Ir(s)": [2.03, 2.17], "C2–Ir(s)": [2.03, 2.17], "C3–Ir(s)": [2.27], "C9–Ir(s)": [2.27]}, "own_bonds_Å": {"C1–C2": 1.44, "C2–C3": 1.43, "C3–C5": 1.44, "C5–C7": 1.38, "C1–C9": 1.43, "C7–C9": 1.44}, "bader_charge_e": -0.34, "bader_charges_e": {"C1": -0.2, "C2": -0.2, "C3": -0.07, "C5": -0.01, "C7": -0.01, "C9": -0.07}, "work_function_eV": {"clean": 5.53, "with_it": 4.74}, "d_band_centre_of_the_bonded_atoms_when_clean_eV": -2.06, "largest_move_of_a_slab_atom_Å": 0.1, "wavenumbers_cm-1": "104 132 240 260 291 346 433 487 598 604 675 723 830 832 933 945 969 996 1029 1148 1151 1301 1319 1353 1410 1505 3062 3067 3086 3101", "poses_and_their_eV_above_it_on_the_structures_mesh": [["C to 2 Ir (×2); C to 1 Ir (×2)", 0.0], ["C to 2 Ir (×2)", 0.09], ["C to 1 Ir (×5); C to 2 Ir", 0.1], ["C to 1 Ir (×2)", 0.43]], "structure_Å": "C1 0.00 0.00 0.60; C2 1.12 -0.91 0.60; C3 1.39 -1.72 1.75; H4 2.38 -2.17 1.89; C5 0.51 -1.59 2.88; H6 0.72 -2.20 3.77; C7 -0.56 -0.72 2.88; H8 -1.19 -0.64 3.76; C9 -0.85 0.11 1.75; H10 -1.49 0.99 1.88; Ir(s) -0.23 0.75 -1.28; Ir(s) -1.80 -1.10 0.07; Ir(s) 1.90 -0.99 -1.27; Ir(s) 0.41 -2.89 0.07"}, "run_times": ["a search for a fragment's poses with the learned potential PET-MAD (82 atoms): 672 s on 16 vCPUs (Intel Xeon).", "relaxations with a learned potential, and not DFT (82 atoms): 27 s on one shared H100.", "rev-vdW-DF2 relaxation of a slab, 6 runs (72 to 82 atoms): 37 to 431 s each on 16 vCPUs (AMD EPYC, Intel Xeon).", "rev-vdW-DF2 single point on a slab, with a search for lower electronic states, 4 runs (72 to 82 atoms): 43 to 895 s each on 16 vCPUs (AMD EPYC, Intel Xeon).", "r²SCAN+rVV10 single point on a slab, with a search for lower electronic states, 2 runs (72 to 82 atoms): 302 to 312 s each on 16 vCPUs (AMD EPYC).", "optB88-vdW single point on a slab, with a search for lower electronic states, 2 runs (72 to 82 atoms): 72 to 76 s each on 16 vCPUs (AMD EPYC).", "RPBE single point on a slab, with a search for lower electronic states, 2 runs (72 to 82 atoms): 53 to 62 s each on 16 vCPUs (AMD EPYC).", "rev-vdW-DF2 force constants of an adsorbate by finite differences in the DFT code, 2 runs (82 atoms): 535 to 2,717 s each on 16 vCPUs (AMD EPYC, Intel Xeon)."]}